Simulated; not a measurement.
{"property": "how strain changes a point defect's energies", "host": "rock-salt ZrN", "formula": "ZrN", "defect": "Rh on a site of Zr", "symbol": "Rh_Zr", "method": "Plane-wave PAW DFT, in a supercell of 128 sites with 6×6×6 k-points, Methfessel–Paxton smearing of 0.2 eV and the defect's own symmetry, at 0 K and without vibrations, dispersion or spin–orbit coupling. It started on that site and was rattled and relaxed, and no other site was searched. PBEsol relaxed the atoms to 0.005 eV/Å without strain, and to 0.01 at each strain of the series. r²SCAN and RPBE each moved the atoms again, without strain. Each method has its own lattice and elastic constants, and its cutoff's middle is 510 eV in PBEsol, 570 eV in r²SCAN and 510 eV in RPBE. Each relaxed cell was searched for lower electronic states of that symmetry. A strained one starts from the unstrained structure and magnetic order, so another form may come lower under strain. Dipoles come from the stress less the perfect supercell's, averaged over the defect's own symmetry.", "known_error": "On about 4×4×4 k-points the main method (PBEsol, or RPBE in Fe, Co and Ni) missed 63 measured volumes of solutes and vacancies in elemental metals by just over 25% of their mean size on average, with every clear sign right, which narrowly fails a mark that was set beforehand. It was worst in iron and for both vacancies that were checked, whose contractions came out about twice the measured ones. No compound was checked. The series' departures from straight lines depend on the k-mesh, and are unsure.", "definitions": "Strain and stress are positive in tension. The conventional cell's a lies along x and its b in the plane of x and y, and tensors are listed as xx, yy, zz, yz, xz and xy. The elastic dipole is minus the formation energy's slope in the strain, with the atoms' chemical potentials fixed. The relaxation volume is that energy's slope in the pressure, where 1 Å³ is 6.24 meV/GPa. It's the crystal's change of volume at a fixed number of sites. An atom's listed neighbours are only its nearest, and may leave out bonds that are over about a tenth longer. Under biaxial strain the crystal is a film on the named plane with a free face, and under uniaxial stress a bar along the named direction with free sides, both by linear elasticity.", "notes": ["At a biaxial strain of -2% in PBEsol, the defect may have changed its form, as an atom moved 0.33 Å.", "At a biaxial strain of +1% in PBEsol, the defect may have changed its form, as an atom moved 0.43 Å and its energy is 24 meV lower than the stresses account for.", "At a biaxial strain of +2% in PBEsol, the defect may have changed its form, as an atom moved 0.44 Å.", "At a uniaxial strain of -1% in PBEsol, the defect may have changed its form, as an atom moved 0.41 Å and its energy is 18 meV lower than the stresses account for."], "host_crystal": {"space_group": "Fm-3m", "a_b_c_Å": {"PBEsol": [4.552, 4.552, 4.552], "r²SCAN": [4.586, 4.586, 4.586], "RPBE": [4.619, 4.619, 4.619]}, "volume_per_atom_Å3": {"PBEsol": 11.79, "r²SCAN": 12.06, "RPBE": 12.32}, "bulk_modulus_GPa": {"PBEsol": 269, "r²SCAN": 262, "RPBE": 237}, "elastic_constants_in_PBEsol_GPa": {"C11": 582, "C12": 112, "C44": 124}}, "structure_in_PBEsol": {"point_group_within_0.04_Å": "3m", "in_words": "One Rh has 3 N at 2.12 Å, and lies 0.69 Å from a site of Zr, which in the perfect crystal has 6 neighbours at a mean 2.28 Å.", "nearest_atoms_Å": ["Rh 0.00 0.00 0.00", "N 0.42 2.03 0.42", "N 0.42 -0.42 -2.03", "N -2.03 -0.42 0.42"]}, "Bader_charges_and_volumes_in_PBEsol": "Rh +0.03 e and 15.6 Å³; the perfect host's N -1.87 e and 12.0 Å³; the perfect host's Zr +1.87 e and 11.6 Å³", "elastic_dipole_eV": {"PBEsol": [3.5, 3.5, 3.5, -2.0, 2.0, -2.0], "r²SCAN": [4.2, 4.2, 4.2, -1.9, 1.9, -1.9], "RPBE": [4.2, 4.2, 4.2, -1.9, 1.9, -1.9]}, "relaxation_volume_Å3": {"PBEsol": 2.1, "r²SCAN": 2.5, "RPBE": 2.8}, "slopes_of_the_formation_energy": {"meV_per_%_of_biaxial_strain": {"(0 0 1)": {"PBEsol": -57, "r²SCAN": -66, "RPBE": -66}}, "meV_per_%_of_strain_under_uniaxial_stress": {"[1 0 0]": {"PBEsol": -24, "r²SCAN": -27, "RPBE": -27}}}, "agreement_of_the_methods": "Each of the defect's volumes and slopes has 3 methods. Of the 3 that aren't close to zero, they agree on every sign, and their range is a median 13% of the largest size. With PBEsol on 8×8×8 k-points, the relaxation volume of the defect is 2.1 Å³ against 2.1, which differs by 0% of the host's volume per atom. Its dipole's components change by up to 0.0 eV and its principal values by 0.1, of at most 7.6.", "series_in_PBEsol": {"hydrostatic_pressure": {"volume_change_%": [-1.5, 0.0, 1.5], "pressure_GPa": [4.17, 0.0, -3.89], "defect": {"change_in_formation_energy_meV": [50, 0, -55], "mean_distance_from_Rh_to_its_3_nearest_N_Å": [2.111, 2.117, 2.123]}}, "biaxial_strain_on_(0 0 1)": {"strain_%": [-2.0, -1.0, 0.0, 1.0, 2.0], "stress_GPa": [-14.84, -6.95, 0.0, 6.1, 11.43], "volume_change_per_unit_strain": 1.61, "defect": {"change_in_formation_energy_meV": [-41, 8, 0, -119, -263], "mean_distance_from_Rh_to_its_3_nearest_N_Å": [2.139, 2.13, 2.117, 2.201, 2.207]}}, "uniaxial_stress_along_[1 0 0]": {"strain_%": [-1.0, 0.0, 1.0], "stress_GPa": [-5.77, 0.0, 5.15], "volume_change_per_unit_strain": 0.68, "defect": {"change_in_formation_energy_meV": [-23, 0, -58], "mean_distance_from_Rh_to_its_3_nearest_N_Å": [2.186, 2.117, 2.138]}}}, "run_times": ["PBEsol relaxation, in the DFT code (128 atoms): 113 s on 32 vCPUs (AMD EPYC).", "PBEsol relaxation and search for lower states of the perfect supercell, in the DFT code, 2 runs (128 atoms): 114 to 247 s each on 32 vCPUs (Intel Xeon).", "PBEsol relaxation and search for lower states, in the DFT code, 3 runs (128 atoms): 720 to 893 s each on 32 vCPUs (AMD EPYC).", "PBEsol relaxations and searches for lower states under strain of the perfect supercell, in the DFT code, 3 runs (128 atoms): 236 to 870 s each on 32 vCPUs (AMD EPYC, Intel Xeon).", "PBEsol relaxations and searches for lower states under strain, in the DFT code, 3 runs (128 atoms): 1,436 to 3,706 s each on 32 vCPUs (AMD EPYC).", "PBEsol relaxations and searches for lower states under strain, in the DFT code, in which at least one calculation stopped for want of memory, 2 runs (128 atoms): 740 to 1,223 s each on 32 vCPUs (AMD EPYC).", "PBEsol relaxation and search for lower states, in the DFT code, in which at least one calculation stopped for want of memory, 2 runs (128 atoms): 435 to 451 s each on 32 vCPUs (AMD EPYC 9755).", "r²SCAN relaxation and search for lower states of the perfect supercell, in the DFT code (128 atoms): 167 s on 32 vCPUs (Intel Xeon).", "r²SCAN relaxation and search for lower states, in the DFT code, in which at least one calculation stopped for want of memory (128 atoms): 1,357 s on 32 vCPUs (AMD EPYC 9755).", "r²SCAN relaxation and search for lower states, in the DFT code (128 atoms): 830 s on 32 vCPUs (AMD EPYC).", "RPBE relaxation and search for lower states of the perfect supercell, in the DFT code (128 atoms): 165 s on 32 vCPUs (Intel Xeon).", "RPBE relaxation and search for lower states, in the DFT code (128 atoms): 851 s on 32 vCPUs (AMD EPYC 9755)."]}